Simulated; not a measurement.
{"formula": "Sr10MgRu4O20", "space_group": "I4/m", "property": "electric field gradients and quadrupole couplings", "method": {"name": "r²SCAN", "program": "dft", "known_error": "In our tests on 74 crystals, none a known magnet or with a U, 83 quadrupole couplings lay typically 10% from the measured ones, but small ones can be far off, and in four salts with nearly degenerate d orbitals Fe's Mössbauer splittings were mostly 1.6 to 3 times too large."}, "notes": ["The gradients are for atoms at rest. Vzz is the tensor's principal value of largest size. A coupling is the size of eQVzz/h, for the isotope's tabulated quadrupole moment Q (Stone, IAEA, INDC(NDS)-0833, 2021). A site's number counts its element's sites in the structure's order.", "The gradients are those of the magnetic state, whose order, uneven filling of the orbitals or slight distortion can give a site a gradient or an asymmetry that the structure's symmetry forbids. Where it makes a site's atoms differ, the largest is given. An NQR line leaves out the hyperfine field of that order, which would split it.", "The remaining notes are on the crystal's structure and ground state.", "r²SCAN can choose the wrong magnetic order, or give one to a crystal that really has none."], "caution": "The crystal's structure or ground state is in some doubt; see the notes after the results.", "structure": {"cell": {"a": 8.677, "c": 12.734}, "sites": [["Sr", "4e", 0, 0, 0.3535], ["Sr", "16i", 0.0971, 0.2926, 0.1468], ["Mg", "2a", 0, 0, 0], ["Ru", "8h", 0.199, 0.6006, 0], ["O", "4c", 0, 0.5, 0], ["O", "4e", 0, 0, 0.1662], ["O", "8h", 0.1009, 0.7923, 0], ["O", "8h", 0.2988, 0.3991, 0], ["O", "16i", 0.1016, 0.2988, 0.3399]], "relaxed_in": "r²SCAN", "starting_structure": "a guess, made by putting other elements into another crystal's structure, and relaxing or resizing it with learned potentials"}, "values": {"sites": {"Sr1": {"Vzz_1e21_V_per_m2": -5.59, "asymmetry": 0.0, "isotope": "87Sr", "quadrupole_coupling_size_MHz": 41.2, "highest_NQR_line_MHz": 6.87}, "Sr2": {"Vzz_1e21_V_per_m2": -2.69, "asymmetry": 0.34, "isotope": "87Sr", "quadrupole_coupling_size_MHz": 19.8, "highest_NQR_line_MHz": 3.27}, "Mg": {"Vzz_1e21_V_per_m2": -0.51, "asymmetry": 0.0, "Vzz_axis": "along c (towards a neighbouring O)", "isotope": "25Mg", "quadrupole_coupling_size_MHz": 2.47, "highest_NQR_line_MHz": 0.74}, "Ru": {"Vzz_1e21_V_per_m2": 4.93, "asymmetry": 0.66, "isotope": "101Ru", "quadrupole_coupling_size_MHz": 54.8, "highest_NQR_line_MHz": 15.3}, "O1": {"Vzz_1e21_V_per_m2": 9.24, "asymmetry": 0.24, "isotope": "17O", "quadrupole_coupling_size_MHz": 5.72, "highest_NQR_line_MHz": 1.7}, "O2": {"Vzz_1e21_V_per_m2": -1.61, "asymmetry": 0.0, "isotope": "17O", "quadrupole_coupling_size_MHz": 0.994, "highest_NQR_line_MHz": 0.298}, "O3": {"Vzz_1e21_V_per_m2": 6.22, "asymmetry": 0.09, "isotope": "17O", "quadrupole_coupling_size_MHz": 3.85, "highest_NQR_line_MHz": 1.15}, "O4": {"Vzz_1e21_V_per_m2": 8.44, "asymmetry": 0.17, "isotope": "17O", "quadrupole_coupling_size_MHz": 5.22, "highest_NQR_line_MHz": 1.56}, "O5": {"Vzz_1e21_V_per_m2": 6.89, "asymmetry": 0.24, "isotope": "17O", "quadrupole_coupling_size_MHz": 4.27, "highest_NQR_line_MHz": 1.27}}}, "ground_state": {"method": "r²SCAN", "program": "dft", "energy_above_hull_meV_per_atom": 0, "magnetic_order": "antiferromagnetic"}, "notes_on_the_results": {"notes": ["The remaining notes are on the crystal's structure and ground state.", "Against the structure on which the magnetic orders were first compared, the lowest one's relaxation strains the crystal by up to 1.1%.", "Without a U, the gap in r²SCAN of a compound with moments on an open d shell can be several times too narrow.", "The ground state leaves out spin–orbit coupling, which is strong on Ru, and can change or remove the moments, and with them the order and any gap."]}, "run_times": {"this_property": ["r²SCAN single point with electric field gradients (35 atoms, 75 k-points, spin-polarised): 48 s on 16 vCPUs (AMD EPYC)."]}}